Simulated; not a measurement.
{"subject": "A step of wet etching: the Si–O bond of SiF₃–OSO₂OH, attacked in water by HF₂⁻, with 3 further water molecules", "context": "The cluster is a free molecule that stands for one site of SiO₂ in sulfuric acid, with no lattice to hold it. The etchant is met in buffered and dilute HF. Clusters and etchants are crossed systematically, so this needn't be a workable etch, and one step's rate isn't a film's etch rate.", "cluster_smiles": "O=S(=O)(O)[O:2][Si:1](F)(F)F", "etchant_smiles": "[F-:3].F", "numbered_atoms": "1 is the centre, 2 leaves it, and 3 or an atom like it attacks. Protons on N, O, S and halogens are free to move, so the names are of the starting forms.", "total_charge": -1, "method": {"search": "A learned potential (OrbMol-v2), with a correction for the solvent that we fitted to DFT, searched at random for the complexes, intermediates and saddles, with protons passing directly or by way of the other molecules. It kept only paths on which the named etchant breaks the named bond, though a water may bind the centre too, and which leave the cluster's other bonds whole. So an attack by another of the molecules, on another bond or on a capping group may be faster. Most of that search ran on a quicker network that we taught to copy the potential, which then refined the lowest. All structures are closed shells, so no path by way of radicals, or of the solid's own electrons and holes, was searched.", "structures_and_vibrations": "B3LYP-D4 in PySCF, in a C-PCM continuum of water with SMD's radii (but at least 2 Å for metals), then converged the lowest candidates, followed each saddle downhill to both its ends by relaxations in short steps, and gave the vibrations, by differences of its forces. Its basis is def2-SVP on H to F, and def2-TZVP on heavier atoms without the main groups' f functions, with diffuse functions on N, chalcogens and halogens. Every structure, vibration and energy here is from DFT or beyond. ", "energies": "Final energies are single points by PySCF, in the def2-TZVPD basis with density fitting, in SMD's continuum of water at 25 °C, with SMD18's radii for Br and I and at least 2 Å for each metal. Elements past Kr have def2's scalar-relativistic core potentials, and there is no other relativity, no spin–orbit coupling and no counterpoise correction. The second continuum is C-PCM, with 1.2 times the van der Waals radii (1.32 Å for H, and at least 2.4 Å for metals) and no surface tensions. The values in a vacuum are on the same structures. There most ions with two or more negative charges don't bind their last electrons, which only the basis holds in. CCSD(T) is a composite estimate of its basis limit in a vacuum, with ωB97M-V's solvation energy added: Hartree–Fock in quadruple zeta, MP2's correlation extrapolated from triple and quadruple zeta (both by PySCF), and Psi4's DLPNO-CCSD(T) less its local MP2 in triple zeta, with its normal cut-offs, but for a tight one on pairs and looser ones on triples. The bases are jun-cc-pV(n+d)Z for H, B to F and Al to Cl, cc-pwCVnZ for the d block, and aug-cc-pwCVnZ less its highest diffuse shell for the heavier p block, with core potentials from Cu on. The d block's outer cores and the heavier p block's d shells are correlated, and other cores are frozen. On 14 small reactions of ours, the local approximation was 0.014 eV (0.6% of their mean size) from canonical CCSD(T) on average, and at most 0.04 eV (3%), and bound every complex a little too weakly.", "charges_and_bond_orders": "Charges, Wiberg's bond orders (both in intrinsic atomic orbitals) and frontier levels are ωB97M-V's in SMD. Atoms are numbered by their lines in that point's own structure, and angles are in degrees.", "free_energies": "A free energy adds to each method's energy the zero-point and thermal terms of a rigid rotor and harmonic oscillator, with Grimme's free-rotor entropy for soft modes, at 1 mol/L. Each state is the lowest arrangement that was found for it, with no symmetry number or entropy of conformers, so values are for one bond. Changes of conformer and of hydrogen bonds, the moves of protons away from an intermediate's centre or within the reactants' and products' complexes, and a metal's uptake of water are all taken to be fast.", "barriers_and_rates": "The barrier is the largest rise in free energy along the path, from the separate reactants, their complex, or any intermediate that is reached before that rise's top. B3LYP-D4, with estimated thermal terms, judges which minima off the path are so reached. But where such a minimum seemed deep enough to raise the barrier, and its way in lay within about 30 kJ/mol of that top, ωB97M-V at 25 °C settles it for all methods. Every method's barrier is along the path that is lowest by ωB97M-V, which needn't be its own lowest. Rates are Eyring's, with no tunnelling or recrossing. The continuum is that of pure water at 25 °C at every temperature, which is a rough stand-in for a hot or concentrated bath, and its own entropy is counted in the energy. Bringing molecules together costs a gas's entropy here, so a barrier from the separate reactants probably grows too fast with temperature, by roughly 15 kJ/mol in 100 K, and these rates give no reliable activation energy."}, "known_errors": "These calculations missed their check against measurements, in every method. On 31 measured rates of molecules in water, ωB97M-V's barriers are 13 kJ/mol (17%) off on average, which is over a hundredfold in rate. It orders 49 of 53 clearly different pairs of molecules' rates rightly, but its differences are about as far off as the measured ones are large. Against 19 etch rates of Si, Ge and their compounds, each taken as one site's barrier, it's 27 kJ/mol (30%) off, and orders only 16 of 21 clear pairs rightly, so it doesn't predict selectivities. Its 22 activation energies are 30 kJ/mol (51%) too low on average. No molecule tested an oxidation, fluoride's attack on Si, or any bond of Si or Ge but Si–O, and nothing tested HfO₂, ZrO₂, a low-k film or any III–V compound but AlN. For Si–O bonds, ωB97M-V's barriers are 13 kJ/mol (19%) too high on average for four methylsiloxanes with H₃O⁺ and OH⁻, but 30 (30%) too low against six etch rates of silica. In our own tests, three new searches in place of the one, with an earlier and less thorough way of following them up, moved 102 barriers by 4 kJ/mol (6%) on average, 13 of them by over 10, and by at most 26. Converging and vibrating the structures again in a triple-zeta basis on every atom moved 21 smaller cases' barriers by 1.2 kJ/mol (1.4%) on average, and by at most 4. The forces leave out the grid's response. Adding it, on a finer grid, moved 34 structures' free energies by 0.3 kJ/mol on average (0.4% of a typical barrier), and by at most 3.", "separate_reactants": {"about": "The zero of every level is the cluster alone at 1 mol/L, and the etchant together with its waters at 1 mol/L, each in the continuum. The etchant's waters are arranged as in a further search, for forms with fewer hydrogen bonds, whose softer vibrations lower the free energy. ", "cluster": {"centre": "Si6", "centre's_charge": 2.18, "centre's_neighbours": [{"atoms": "Si6–O5", "group": "O(S), which leaves", "length_ang": 1.633, "bond_order": 0.69, "charge": -0.94, "hydrogen_bonds_accepted": 0}, {"atoms": "Si6–F7", "group": "F", "length_ang": 1.571, "bond_order": 0.69, "charge": -0.55, "hydrogen_bonds_accepted": 0, "angle_from_the_leaving_atom": 111}, {"atoms": "Si6–F8", "group": "F", "length_ang": 1.572, "bond_order": 0.69, "charge": -0.55, "hydrogen_bonds_accepted": 0, "angle_from_the_leaving_atom": 111}, {"atoms": "Si6–F9", "group": "F", "length_ang": 1.569, "bond_order": 0.69, "charge": -0.55, "hydrogen_bonds_accepted": 0, "angle_from_the_leaving_atom": 107}], "highest_filled_eV": -12.368, "lowest_empty_eV": 0.474}, "etchant_with_its_waters": {"molecules": "HF₂⁻ + 3 H₂O", "highest_filled_eV": -11.33, "imaginary_modes_counted_as_real_per_cm": ["52i"]}}, "mechanism": "associative: the centre takes a new group, and the bond breaks afterwards", "lowest_path_found": [{"point": "the reactants' complex", "molecules": "SiSO₄F₃⁻ + 2 HF + 3 H₂O", "free_energy_at_25_C_kJ_per_mol": {"ωB97M-V": -54.6, "PBE0-D3(BJ)": -61.3, "r²SCAN-D4": -67.0, "LC-ωPBE-D3(BJ)": -50.6, "ωB97M-V in C-PCM": -57.7}, "energy_without_thermal_terms_by_ωB97M-V_kJ_per_mol": -130.2, "centre": "Si6", "centre's_charge": 2.12, "centre's_neighbours": [{"atoms": "Si6–O5", "group": "O(S), which leaves", "length_ang": 1.613, "bond_order": 0.74, "charge": -0.96, "hydrogen_bonds_accepted": 0}, {"atoms": "Si6–F7", "group": "F", "length_ang": 1.579, "bond_order": 0.67, "charge": -0.56, "hydrogen_bonds_accepted": 0, "angle_from_the_leaving_atom": 111}, {"atoms": "Si6–F8", "group": "F", "length_ang": 1.593, "bond_order": 0.65, "charge": -0.57, "hydrogen_bonds_accepted": 0, "angle_from_the_leaving_atom": 108}, {"atoms": "Si6–F9", "group": "F", "length_ang": 1.581, "bond_order": 0.67, "charge": -0.56, "hydrogen_bonds_accepted": 0, "angle_from_the_leaving_atom": 116}], "imaginary_modes_counted_as_real_per_cm": ["5i"]}, {"point": "held point 1", "what": "No lower saddle was found for this part, in which Si6–F10 forms. In its place this is the structure relaxed with Si6–F10 held apart, from which DFT falls to the bonded side when it's let go.", "force_left_on_that_bond_eV_per_ang": 0.05, "free_energy_at_25_C_kJ_per_mol": {"ωB97M-V": -47.9, "PBE0-D3(BJ)": -56.2, "r²SCAN-D4": -63.4, "LC-ωPBE-D3(BJ)": -46.2, "ωB97M-V in C-PCM": -44.0}, "energy_without_thermal_terms_by_ωB97M-V_kJ_per_mol": -126.8, "centre": "Si6", "centre's_charge": 2.13, "centre's_neighbours": [{"atoms": "Si6–O5", "group": "O(S), which leaves", "length_ang": 1.612, "bond_order": 0.75, "charge": -0.97, "hydrogen_bonds_accepted": 0}, {"atoms": "Si6–F7", "group": "F", "length_ang": 1.584, "bond_order": 0.66, "charge": -0.56, "hydrogen_bonds_accepted": 0, "angle_from_the_leaving_atom": 111}, {"atoms": "Si6–F8", "group": "F", "length_ang": 1.576, "bond_order": 0.67, "charge": -0.56, "hydrogen_bonds_accepted": 0, "angle_from_the_leaving_atom": 109}, {"atoms": "Si6–F9", "group": "F", "length_ang": 1.577, "bond_order": 0.67, "charge": -0.56, "hydrogen_bonds_accepted": 0, "angle_from_the_leaving_atom": 113}, {"atoms": "Si6–F10", "group": "F", "length_ang": 3.278, "bond_order": 0, "charge": -0.63, "hydrogen_bonds_accepted": 2, "angle_from_the_leaving_atom": 81}]}, {"point": "intermediate 1", "what": "an adduct", "molecules": "SiSO₄F₄²⁻ + HF + H₃O⁺ + 2 H₂O", "free_energy_at_25_C_kJ_per_mol": {"ωB97M-V": -100.9, "PBE0-D3(BJ)": -105.9, "r²SCAN-D4": -111.7, "LC-ωPBE-D3(BJ)": -100.2, "ωB97M-V in C-PCM": -90.6}, "energy_without_thermal_terms_by_ωB97M-V_kJ_per_mol": -186.4, "centre": "Si6", "centre's_charge": 2.06, "centre's_neighbours": [{"atoms": "Si6–O5", "group": "O(S), which leaves", "length_ang": 1.689, "bond_order": 0.62, "charge": -0.95, "hydrogen_bonds_accepted": 0}, {"atoms": "Si6–F7", "group": "F", "length_ang": 1.697, "bond_order": 0.5, "charge": -0.61, "hydrogen_bonds_accepted": 1, "angle_from_the_leaving_atom": 88}, {"atoms": "Si6–F8", "group": "F", "length_ang": 1.629, "bond_order": 0.61, "charge": -0.59, "hydrogen_bonds_accepted": 0, "angle_from_the_leaving_atom": 121}, {"atoms": "Si6–F9", "group": "F", "length_ang": 1.635, "bond_order": 0.59, "charge": -0.59, "hydrogen_bonds_accepted": 0, "angle_from_the_leaving_atom": 117}, {"atoms": "Si6–F10", "group": "F", "length_ang": 1.667, "bond_order": 0.55, "charge": -0.63, "hydrogen_bonds_accepted": 0, "angle_from_the_leaving_atom": 94}]}, {"point": "saddle 1", "what": "Between the two ends of its descents, Si6–O13 forms.", "unstable_mode_per_cm": "54i", "that_mode_mostly_changes": ["Si6–O13"], "free_energy_at_25_C_kJ_per_mol": {"ωB97M-V": -82.9, "PBE0-D3(BJ)": -82.9, "r²SCAN-D4": -92.7, "LC-ωPBE-D3(BJ)": -79.1, "ωB97M-V in C-PCM": -70.6}, "energy_without_thermal_terms_by_ωB97M-V_kJ_per_mol": -172.2, "centre": "Si6", "centre's_charge": 2.04, "centre's_neighbours": [{"atoms": "Si6–O5", "group": "O(S), which leaves", "length_ang": 1.724, "bond_order": 0.59, "charge": -0.95, "hydrogen_bonds_accepted": 0}, {"atoms": "Si6–F7", "group": "F", "length_ang": 1.655, "bond_order": 0.56, "charge": -0.62, "hydrogen_bonds_accepted": 0, "angle_from_the_leaving_atom": 92}, {"atoms": "Si6–F8", "group": "F", "length_ang": 1.646, "bond_order": 0.59, "charge": -0.61, "hydrogen_bonds_accepted": 0, "angle_from_the_leaving_atom": 150}, {"atoms": "Si6–F9", "group": "F", "length_ang": 1.622, "bond_order": 0.6, "charge": -0.6, "hydrogen_bonds_accepted": 0, "angle_from_the_leaving_atom": 105}, {"atoms": "Si6–F10", "group": "F", "length_ang": 1.697, "bond_order": 0.5, "charge": -0.59, "hydrogen_bonds_accepted": 1, "angle_from_the_leaving_atom": 85}, {"atoms": "Si6–O13", "group": "OH₂", "length_ang": 2.791, "bond_order": 0.07, "charge": -0.67, "hydrogen_bonds_accepted": 1, "angle_from_the_leaving_atom": 74}]}, {"point": "intermediate 2", "what": "an adduct", "molecules": "SiH₂SO₅F₄²⁻ + HF + H₃O⁺ + H₂O", "free_energy_at_25_C_kJ_per_mol": {"ωB97M-V": -103.7, "PBE0-D3(BJ)": -99.7, "r²SCAN-D4": -109.2, "LC-ωPBE-D3(BJ)": -101.1, "ωB97M-V in C-PCM": -86.1}, "energy_without_thermal_terms_by_ωB97M-V_kJ_per_mol": -199.2, "centre": "Si6", "centre's_charge": 1.99, "centre's_neighbours": [{"atoms": "Si6–O5", "group": "O(S), which leaves", "length_ang": 1.833, "bond_order": 0.47, "charge": -0.95, "hydrogen_bonds_accepted": 0}, {"atoms": "Si6–F7", "group": "F", "length_ang": 1.668, "bond_order": 0.53, "charge": -0.64, "hydrogen_bonds_accepted": 0, "angle_from_the_leaving_atom": 91}, {"atoms": "Si6–F8", "group": "F", "length_ang": 1.664, "bond_order": 0.55, "charge": -0.63, "hydrogen_bonds_accepted": 0, "angle_from_the_leaving_atom": 90}, {"atoms": "Si6–F9", "group": "F", "length_ang": 1.67, "bond_order": 0.54, "charge": -0.64, "hydrogen_bonds_accepted": 0, "angle_from_the_leaving_atom": 174}, {"atoms": "Si6–F10", "group": "F", "length_ang": 1.715, "bond_order": 0.47, "charge": -0.59, "hydrogen_bonds_accepted": 1, "angle_from_the_leaving_atom": 86}, {"atoms": "Si6–O13", "group": "OH₂", "length_ang": 1.894, "bond_order": 0.4, "charge": -0.7, "hydrogen_bonds_accepted": 0, "angle_from_the_leaving_atom": 88}]}, {"point": "saddle 2", "what": "Between the two ends of its descents, Si6–O5 breaks, H15 moves from F11 to O4 and H16 moves from O12 to F11.", "unstable_mode_per_cm": "50i", "that_mode_mostly_changes": ["O5–Si6"], "free_energy_at_25_C_kJ_per_mol": {"ωB97M-V": -88.0, "PBE0-D3(BJ)": -87.1, "r²SCAN-D4": -95.7, "LC-ωPBE-D3(BJ)": -83.6, "ωB97M-V in C-PCM": -78.3}, "energy_without_thermal_terms_by_ωB97M-V_kJ_per_mol": -174.4, "centre": "Si6", "centre's_charge": 2.07, "centre's_neighbours": [{"atoms": "Si6–O5", "group": "O(S), which leaves", "length_ang": 2.993, "bond_order": 0.05, "charge": -1.02, "hydrogen_bonds_accepted": 0}, {"atoms": "Si6–F7", "group": "F", "length_ang": 1.627, "bond_order": 0.6, "charge": -0.6, "hydrogen_bonds_accepted": 0, "angle_from_the_leaving_atom": 71}, {"atoms": "Si6–F8", "group": "F", "length_ang": 1.653, "bond_order": 0.58, "charge": -0.62, "hydrogen_bonds_accepted": 0, "angle_from_the_leaving_atom": 93}, {"atoms": "Si6–F9", "group": "F", "length_ang": 1.614, "bond_order": 0.61, "charge": -0.6, "hydrogen_bonds_accepted": 0, "angle_from_the_leaving_atom": 169}, {"atoms": "Si6–F10", "group": "F", "length_ang": 1.64, "bond_order": 0.58, "charge": -0.58, "hydrogen_bonds_accepted": 1, "angle_from_the_leaving_atom": 70}, {"atoms": "Si6–O13", "group": "OH₂", "length_ang": 1.819, "bond_order": 0.47, "charge": -0.71, "hydrogen_bonds_accepted": 0, "angle_from_the_leaving_atom": 77}], "other_changing_bonds": [{"atoms": "F11–H16", "length_ang": 1.068, "bond_order": 0.48}, {"atoms": "O12–H16", "length_ang": 1.302, "bond_order": 0.34}]}, {"point": "the products' complex", "molecules": "SiH₂OF₅⁻ + HSO₄⁻ + H₃O⁺ + H₂O", "free_energy_at_25_C_kJ_per_mol": {"ωB97M-V": -136.8, "PBE0-D3(BJ)": -130.6, "r²SCAN-D4": -141.2, "LC-ωPBE-D3(BJ)": -130.2, "ωB97M-V in C-PCM": -119.8}, "energy_without_thermal_terms_by_ωB97M-V_kJ_per_mol": -236.0, "centre": "Si6", "centre's_charge": 2.02, "centre's_neighbours": [{"atoms": "Si6–O5", "group": "OH(S), which leaves", "length_ang": 4.088, "bond_order": 0, "charge": -0.83, "hydrogen_bonds_accepted": 0}, {"atoms": "Si6–F7", "group": "F", "length_ang": 1.716, "bond_order": 0.48, "charge": -0.6, "hydrogen_bonds_accepted": 1}, {"atoms": "Si6–F8", "group": "F", "length_ang": 1.673, "bond_order": 0.53, "charge": -0.64, "hydrogen_bonds_accepted": 0}, {"atoms": "Si6–F9", "group": "F", "length_ang": 1.675, "bond_order": 0.53, "charge": -0.64, "hydrogen_bonds_accepted": 0}, {"atoms": "Si6–F10", "group": "F", "length_ang": 1.735, "bond_order": 0.46, "charge": -0.59, "hydrogen_bonds_accepted": 1}, {"atoms": "Si6–F11", "group": "F", "length_ang": 1.669, "bond_order": 0.54, "charge": -0.64, "hydrogen_bonds_accepted": 0}, {"atoms": "Si6–O14", "group": "OH₂", "length_ang": 1.886, "bond_order": 0.4, "charge": -0.7, "hydrogen_bonds_accepted": 0}]}], "barrier": {"at_25_C_kJ_per_mol": {"ωB97M-V": 18.0, "PBE0-D3(BJ)": 23.0, "r²SCAN-D4": 19.0, "LC-ωPBE-D3(BJ)": 23.8, "ωB97M-V in C-PCM": 19.9}, "range_over_the_methods_kJ_per_mol": 5.8, "that_range_as_percent_of_ωB97M-V's_barrier": 32, "by_ωB97M-V_it_runs": "from intermediate 1 to saddle 1", "its_parts_by_ωB97M-V_kJ_per_mol": {"energy_in_a_vacuum": 50.6, "the_continuum": -36.4, "zero_point_energy": -0.1, "thermal_enthalpy": -2.8, "minus_T_times_entropy": 6.8}, "the_same_rise_by_the_structures'_B3LYP-D4_kJ_per_mol": 20.5}, "rates": [{"celsius": 25, "barrier_by_ωB97M-V_kJ_per_mol": 18.0, "log10_of_the_rate_per_second_with_1_mol_per_L_of_etchant": {"ωB97M-V": 9.6, "PBE0-D3(BJ)": 8.8, "r²SCAN-D4": 9.5, "LC-ωPBE-D3(BJ)": 8.6, "ωB97M-V in C-PCM": 9.3}}, {"celsius": 80, "barrier_by_ωB97M-V_kJ_per_mol": 19.1, "log10_of_the_rate_per_second_with_1_mol_per_L_of_etchant": {"ωB97M-V": 10.0, "PBE0-D3(BJ)": 9.3, "r²SCAN-D4": 9.9, "LC-ωPBE-D3(BJ)": 9.3, "ωB97M-V in C-PCM": 9.8}}], "another_path": {"mechanism": "associative: the centre takes a new group, and the bond breaks afterwards", "points": ["the reactants' complex", "held point 1", "intermediate 1", {"point": "saddle 3", "what": "Between the two ends of its descents, Si6–F11 forms, H15 moves from F11 to O13, H16 moves from O13 to O1 and H22 moves from O14 to O12.", "unstable_mode_per_cm": "72i", "that_mode_mostly_changes": ["Si6–F11"], "free_energy_at_25_C_kJ_per_mol": {"ωB97M-V": -78.0, "PBE0-D3(BJ)": -77.8, "r²SCAN-D4": -91.6, "LC-ωPBE-D3(BJ)": -75.4, "ωB97M-V in C-PCM": -63.2}, "energy_without_thermal_terms_by_ωB97M-V_kJ_per_mol": -164.8, "centre": "Si6", "centre's_charge": 2.04, "centre's_neighbours": [{"atoms": "Si6–O5", "group": "O(S), which leaves", "length_ang": 1.742, "bond_order": 0.56, "charge": -0.95, "hydrogen_bonds_accepted": 0}, {"atoms": "Si6–F7", "group": "F", "length_ang": 1.674, "bond_order": 0.53, "charge": -0.61, "hydrogen_bonds_accepted": 1, "angle_from_the_leaving_atom": 85}, {"atoms": "Si6–F8", "group": "F", "length_ang": 1.622, "bond_order": 0.59, "charge": -0.6, "hydrogen_bonds_accepted": 0, "angle_from_the_leaving_atom": 103}, {"atoms": "Si6–F9", "group": "F", "length_ang": 1.653, "bond_order": 0.58, "charge": -0.61, "hydrogen_bonds_accepted": 0, "angle_from_the_leaving_atom": 155}, {"atoms": "Si6–F10", "group": "F", "length_ang": 1.653, "bond_order": 0.57, "charge": -0.62, "hydrogen_bonds_accepted": 0, "angle_from_the_leaving_atom": 90}, {"atoms": "Si6–F11", "group": "F", "length_ang": 2.784, "bond_order": 0.07, "charge": -0.59, "hydrogen_bonds_accepted": 2, "angle_from_the_leaving_atom": 77}], "other_changing_bonds": [{"atoms": "O1–H16", "length_ang": 1.553, "bond_order": 0.17}, {"atoms": "F11–H15", "length_ang": 1.239, "bond_order": 0.32}, {"atoms": "O12–H22", "length_ang": 1.442, "bond_order": 0.24}, {"atoms": "O13–H15", "length_ang": 1.122, "bond_order": 0.5}, {"atoms": "O14–H22", "length_ang": 1.061, "bond_order": 0.59}]}, {"point": "intermediate 3", "what": "an adduct", "molecules": "SiHSO₄F₅²⁻ + H₃O⁺ + 2 H₂O", "free_energy_at_25_C_kJ_per_mol": {"ωB97M-V": -123.0, "PBE0-D3(BJ)": -113.9, "r²SCAN-D4": -128.2, "LC-ωPBE-D3(BJ)": -114.7, "ωB97M-V in C-PCM": -111.6}, "energy_without_thermal_terms_by_ωB97M-V_kJ_per_mol": -220.1, "centre": "Si6", "centre's_charge": 2.0, "centre's_neighbours": [{"atoms": "Si6–O5", "group": "O(S), which leaves", "length_ang": 1.919, "bond_order": 0.39, "charge": -0.93, "hydrogen_bonds_accepted": 0}, {"atoms": "Si6–F7", "group": "F", "length_ang": 1.708, "bond_order": 0.48, "charge": -0.61, "hydrogen_bonds_accepted": 1, "angle_from_the_leaving_atom": 84}, {"atoms": "Si6–F8", "group": "F", "length_ang": 1.678, "bond_order": 0.53, "charge": -0.65, "hydrogen_bonds_accepted": 0, "angle_from_the_leaving_atom": 88}, {"atoms": "Si6–F9", "group": "F", "length_ang": 1.672, "bond_order": 0.54, "charge": -0.64, "hydrogen_bonds_accepted": 0, "angle_from_the_leaving_atom": 176}, {"atoms": "Si6–F10", "group": "F", "length_ang": 1.675, "bond_order": 0.53, "charge": -0.64, "hydrogen_bonds_accepted": 0, "angle_from_the_leaving_atom": 90}, {"atoms": "Si6–F11", "group": "F", "length_ang": 1.714, "bond_order": 0.48, "charge": -0.61, "hydrogen_bonds_accepted": 1, "angle_from_the_leaving_atom": 87}]}, {"point": "saddle 4", "what": "Between the two ends of its descents, Si6–O5 breaks.", "unstable_mode_per_cm": "44i", "that_mode_mostly_changes": ["O5–Si6"], "free_energy_at_25_C_kJ_per_mol": {"ωB97M-V": -111.5, "PBE0-D3(BJ)": -109.4, "r²SCAN-D4": -119.5, "LC-ωPBE-D3(BJ)": -104.0, "ωB97M-V in C-PCM": -99.7}, "energy_without_thermal_terms_by_ωB97M-V_kJ_per_mol": -201.6, "centre": "Si6", "centre's_charge": 2.09, "centre's_neighbours": [{"atoms": "Si6–O5", "group": "O(S), which leaves", "length_ang": 3.017, "bond_order": 0.05, "charge": -0.99, "hydrogen_bonds_accepted": 1}, {"atoms": "Si6–F7", "group": "F", "length_ang": 1.636, "bond_order": 0.59, "charge": -0.6, "hydrogen_bonds_accepted": 0, "angle_from_the_leaving_atom": 72}, {"atoms": "Si6–F8", "group": "F", "length_ang": 1.659, "bond_order": 0.56, "charge": -0.63, "hydrogen_bonds_accepted": 0, "angle_from_the_leaving_atom": 80}, {"atoms": "Si6–F9", "group": "F", "length_ang": 1.618, "bond_order": 0.6, "charge": -0.6, "hydrogen_bonds_accepted": 0, "angle_from_the_leaving_atom": 177}, {"atoms": "Si6–F10", "group": "F", "length_ang": 1.697, "bond_order": 0.51, "charge": -0.59, "hydrogen_bonds_accepted": 1, "angle_from_the_leaving_atom": 89}, {"atoms": "Si6–F11", "group": "F", "length_ang": 1.658, "bond_order": 0.56, "charge": -0.58, "hydrogen_bonds_accepted": 1, "angle_from_the_leaving_atom": 71}]}, "the products' complex"], "barrier_at_25_C_kJ_per_mol": {"ωB97M-V": 25.7, "PBE0-D3(BJ)": 28.0, "r²SCAN-D4": 20.1, "LC-ωPBE-D3(BJ)": 25.7, "ωB97M-V in C-PCM": 27.4}}, "other_minima": [{"point": "intermediate 4", "what": "an adduct", "molecules": "SiH₂SO₅F₃⁻ + F⁻ + HF + H₃O⁺ + H₂O", "free_energy_at_25_C_kJ_per_mol": {"ωB97M-V": -65.1, "PBE0-D3(BJ)": -74.0, "r²SCAN-D4": -79.7, "LC-ωPBE-D3(BJ)": -70.0, "ωB97M-V in C-PCM": -58.5}, "energy_without_thermal_terms_by_ωB97M-V_kJ_per_mol": -142.6, "centre": "Si6", "centre's_charge": 2.04, "centre's_neighbours": [{"atoms": "Si6–O5", "group": "O(S), which leaves", "length_ang": 1.677, "bond_order": 0.64, "charge": -0.96, "hydrogen_bonds_accepted": 0}, {"atoms": "Si6–F7", "group": "F", "length_ang": 1.622, "bond_order": 0.61, "charge": -0.59, "hydrogen_bonds_accepted": 0, "angle_from_the_leaving_atom": 120}, {"atoms": "Si6–F8", "group": "F", "length_ang": 1.658, "bond_order": 0.56, "charge": -0.62, "hydrogen_bonds_accepted": 0, "angle_from_the_leaving_atom": 94}, {"atoms": "Si6–F9", "group": "F", "length_ang": 1.624, "bond_order": 0.61, "charge": -0.59, "hydrogen_bonds_accepted": 0, "angle_from_the_leaving_atom": 124}, {"atoms": "Si6–O13", "group": "OH₂", "length_ang": 1.816, "bond_order": 0.47, "charge": -0.74, "hydrogen_bonds_accepted": 0, "angle_from_the_leaving_atom": 85}]}], "ways_into_side_wells": [{"from": "the reactants' complex", "to": "intermediate 4", "point": "held point 2", "what": "No lower saddle was found for this part, in which Si6–O13 forms and H18 moves from F11 to O12. In its place this is the structure relaxed with Si6–O13 held apart, from which DFT falls to the bonded side when it's let go.", "force_left_on_that_bond_eV_per_ang": 0.03, "free_energy_at_25_C_kJ_per_mol": {"ωB97M-V": -49.3, "PBE0-D3(BJ)": -54.6, "r²SCAN-D4": -59.6, "LC-ωPBE-D3(BJ)": -45.5, "ωB97M-V in C-PCM": -46.4}, "energy_without_thermal_terms_by_ωB97M-V_kJ_per_mol": -123.1, "centre": "Si6", "centre's_charge": 2.13, "centre's_neighbours": [{"atoms": "Si6–O5", "group": "O(S), which leaves", "length_ang": 1.613, "bond_order": 0.75, "charge": -0.96, "hydrogen_bonds_accepted": 0}, {"atoms": "Si6–F7", "group": "F", "length_ang": 1.576, "bond_order": 0.67, "charge": -0.56, "hydrogen_bonds_accepted": 0, "angle_from_the_leaving_atom": 109}, {"atoms": "Si6–F8", "group": "F", "length_ang": 1.583, "bond_order": 0.66, "charge": -0.56, "hydrogen_bonds_accepted": 0, "angle_from_the_leaving_atom": 111}, {"atoms": "Si6–F9", "group": "F", "length_ang": 1.578, "bond_order": 0.67, "charge": -0.56, "hydrogen_bonds_accepted": 0, "angle_from_the_leaving_atom": 113}, {"atoms": "Si6–O13", "group": "OH₂", "length_ang": 3.369, "bond_order": 0, "charge": -0.83, "hydrogen_bonds_accepted": 0, "angle_from_the_leaving_atom": 81}]}], "net_reaction": {"about": "That bond's reaction with the neutral reagent, between separate molecules in the continuum with no explicit water, each at 1 mol/L but for water, which is pure. Against eight measured equilibria, ωB97M-V's net reactions are 28 kJ/mol (109%) too favourable for the four in which HF replaces a borate's OH, and 6 (47%) off on average for the rest. Against the NBS tables (Wagman et al., J. Phys. Chem. Ref. Data 11, Suppl. 2, 1982), ωB97M-V in SMD hydrates a lone HF 14 kJ/mol (43%) too weakly, and a water 4 kJ/mol (16%) too strongly, which by itself makes the side with HF too high.", "smiles": "F + O=S(=O)(O)O[Si](F)(F)F >> F[Si](F)(F)F + O=S(=O)(O)O", "free_energy_at_25_C_kJ_per_mol": {"ωB97M-V": -61.4, "PBE0-D3(BJ)": -60.6, "r²SCAN-D4": -63.9, "LC-ωPBE-D3(BJ)": -58.8, "CCSD(T)": -62.6, "ωB97M-V in C-PCM": -57.4}, "energy_without_thermal_terms_by_ωB97M-V_kJ_per_mol": -54.9}, "other_saddles_or_held_points": {"about": "These are the structures' own B3LYP-D4 energies, with no thermal terms, above the reactants' complex. None is on the paths above.", "list": [{"between": ["the products' complex", "an adduct"], "is_a_saddle": true, "energy_kJ_per_mol": -45.0, "changing_bonds_ang": ["O–Si 3.02"]}, {"between": ["intermediate 3", "an adduct"], "is_a_saddle": true, "energy_kJ_per_mol": -31.7, "changing_bonds_ang": ["O–H 1.26", "O–H 1.16"]}, {"between": ["the products' complex", "an adduct"], "is_a_saddle": true, "energy_kJ_per_mol": -19.6, "changing_bonds_ang": ["O–Si 2.97"]}, {"between": ["the products' complex", "an adduct"], "is_a_saddle": true, "energy_kJ_per_mol": -18.2, "changing_bonds_ang": ["O–Si 2.82", "O–H 1.10", "O–H 1.36"]}, {"between": ["intermediate 2", "an adduct"], "is_a_saddle": true, "energy_kJ_per_mol": 8.1, "changing_bonds_ang": ["F–H 1.02", "O–H 1.41", "O–H 2.86"]}, {"between": ["intermediate 4", "intermediate 2"], "is_a_saddle": true, "energy_kJ_per_mol": 9.9, "changing_bonds_ang": ["Si–F 3.01", "F–H 1.00", "O–H 1.45"]}]}, "starts_in_the_search": 8436, "series": ["SiF₃ bound to a glass's dopant through O, in which what changes is the group that leaves", "SiF₃–OSO₂OH with each etchant"], "structures_ang": {"the separate cluster": ["O 1.394 1.017 0.937", "S 0.072 1.256 0.472", "O -0.309 2.484 -0.131", "O -0.877 0.892 1.655", "O -0.289 0.121 -0.589", "Si 0.321 -1.366 -0.879", "F 1.748 -1.266 -1.529", "F 0.421 -2.199 0.450", "F -0.664 -2.067 -1.879", "H -1.816 1.128 1.492"], "the reactants' complex": ["O -2.424 -2.650 -0.258", "S -1.181 -1.921 -0.330", "O -0.823 -1.475 -1.669", "O -0.086 -2.505 0.421", "O -1.446 -0.519 0.496", "Si -2.473 0.706 0.278", "F -2.479 1.675 1.524", "F -3.951 0.113 0.233", "F -2.355 1.489 -1.090", "F 1.432 0.834 2.283", "F 3.112 -0.242 -1.198", "O 1.000 0.619 -1.876", "O -0.010 1.898 0.250", "O 2.195 -1.139 1.166", "H 0.656 1.172 -1.120", "H 0.381 -0.144 -1.918", "H -0.015 2.867 0.267", "H 2.178 0.147 -1.517", "H 0.509 1.618 1.037", "H 1.767 -0.031 1.805", "H 2.614 -0.857 0.318", "H 1.400 -1.657 0.899"], "held point 1": ["O -1.872 -1.206 -1.123", "S -0.653 -1.983 -1.034", "O -0.842 -3.403 -0.870", "O 0.375 -1.617 -1.999", "O -0.016 -1.475 0.415", "Si 1.502 -1.572 0.947", "F 2.153 -2.967 0.572", "F 1.505 -1.464 2.520", "F 2.452 -0.466 0.344", "F 0.759 1.435 2.020", "F -1.341 0.776 2.753", "O 0.037 2.212 -0.199", "O 1.192 1.045 -2.184", "O -2.299 1.219 0.184", "H 0.901 1.432 -3.024", "H 0.503 1.739 -0.978", "H 0.446 1.901 0.701", "H -0.930 1.864 -0.150", "H 0.902 0.106 -2.213", "H -0.379 1.061 2.453", "H -2.235 0.350 -0.267", "H -2.159 1.014 1.133"], "intermediate 1": ["O 1.847 1.411 -0.746", "S 1.297 1.566 0.601", "O 0.055 2.353 0.607", "O 2.258 2.022 1.581", "O 0.779 0.129 1.046", "Si 1.446 -1.422 1.030", "F -0.117 -2.025 1.299", "F 1.920 -2.150 2.409", "F 1.479 -2.211 -0.402", "F 3.001 -0.875 0.784", "F -1.589 0.281 -2.579", "O -2.137 1.258 -0.262", "O 0.728 -0.242 -2.566", "O -2.512 -0.746 1.222", "H -0.554 0.026 -2.575", "H 1.163 0.399 -1.944", "H -1.288 1.710 0.059", "H -1.951 0.895 -1.182", "H -2.755 -0.489 2.126", "H 0.883 -1.121 -2.177", "H -1.649 -1.209 1.302", "H -2.305 0.439 0.367"], "saddle 1": ["O -1.933 1.882 0.110", "S -1.810 0.822 -0.896", "O -3.097 0.366 -1.387", "O -0.868 1.184 -1.965", "O -1.126 -0.353 -0.094", "Si -0.654 -1.969 -0.466", "F -1.226 -1.835 -2.013", "F 0.481 -3.035 -0.999", "F -1.845 -2.898 0.127", "F 0.227 -1.882 0.982", "F 2.874 0.669 -0.122", "O 1.390 0.256 1.976", "O 1.292 -0.331 -1.614", "O -0.207 2.133 2.144", "H 2.218 0.246 -0.806", "H 2.028 0.477 1.239", "H 0.899 -0.550 1.667", "H 0.684 1.068 2.060", "H 0.589 0.318 -1.887", "H 1.671 -0.700 -2.428", "H -0.722 2.085 2.966", "H -0.865 2.047 1.403"], "intermediate 2": ["O -0.095 0.626 -2.306", "S 0.695 -0.614 -2.233", "O 0.496 -1.502 -3.360", "O 2.153 -0.298 -2.089", "O 0.332 -1.316 -0.919", "Si -1.257 -1.584 -0.047", "F -2.075 -1.669 -1.498", "F -0.953 -3.219 0.009", "F -2.660 -1.694 0.853", "F -0.361 -1.318 1.391", "F 2.878 0.905 -0.178", "O 1.349 0.538 1.816", "O -1.546 0.286 -0.145", "O -0.703 2.093 1.719", "H 2.544 0.375 -1.035", "H 1.964 0.690 1.026", "H 0.814 -0.290 1.636", "H 0.646 1.275 1.823", "H -1.111 0.657 -0.961", "H -1.287 0.875 0.610", "H -1.182 2.204 2.558", "H -0.642 2.981 1.328"], "saddle 2": ["O 0.046 0.544 -2.112", "S 0.945 -0.616 -2.298", "O 0.819 -1.230 -3.603", "O 2.423 -0.021 -2.310", "O 0.857 -1.533 -1.167", "Si -1.763 -1.550 0.279", "F -2.050 -1.737 -1.311", "F -1.749 -3.191 0.484", "F -3.139 -1.259 1.072", "F -0.536 -1.408 1.359", "F 2.948 1.124 -0.043", "O 1.466 0.526 1.708", "O -1.541 0.211 -0.117", "O -0.857 1.950 1.746", "H 2.634 0.427 -1.439", "H 2.270 0.856 0.739", "H 1.019 -0.315 1.495", "H 0.721 1.174 1.773", "H -0.936 0.408 -0.913", "H -1.312 0.859 0.617", "H -1.347 1.906 2.584", "H -0.918 2.875 1.456"], "the products' complex": ["O -0.588 1.994 -1.775", "S -0.227 0.856 -2.639", "O -0.507 1.107 -4.032", "O -0.760 -0.408 -2.120", "O 1.361 0.726 -2.566", "Si 1.542 -1.323 0.967", "F 1.993 -0.929 -0.641", "F 0.894 -1.629 2.479", "F 1.611 -2.952 0.585", "F 1.407 0.381 1.270", "F 3.123 -1.295 1.501", "O -2.209 0.055 1.624", "O -0.574 1.896 0.789", "O -0.236 -1.308 0.337", "H -3.091 -0.045 1.229", "H -0.410 -0.990 -0.591", "H 1.640 0.164 -1.792", "H 0.259 1.371 1.003", "H -0.618 1.940 -0.232", "H -1.327 1.298 1.109", "H -2.339 0.006 2.586", "H -0.942 -0.915 0.910"], "saddle 3": ["O 1.691 1.632 0.262", "S 0.936 1.182 1.446", "O -0.194 2.075 1.726", "O 1.796 0.960 2.595", "O 0.238 -0.170 1.075", "Si 0.771 -1.818 0.886", "F -0.859 -2.193 0.940", "F 1.182 -2.237 2.398", "F 1.009 -3.234 0.067", "F 2.231 -1.286 0.323", "F -0.062 -1.152 -1.685", "O -2.322 1.780 0.057", "O 1.264 0.752 -2.115", "O -2.272 -0.591 -0.740", "H 0.645 -0.169 -1.948", "H 1.460 1.127 -1.189", "H -1.548 1.940 0.656", "H -2.222 2.408 -0.677", "H -2.199 -1.145 0.066", "H 2.116 0.490 -2.506", "H -1.376 -0.770 -1.221", "H -2.284 0.420 -0.419"], "intermediate 3": ["O -0.908 1.460 1.907", "S -0.262 0.157 2.023", "O -0.610 -0.607 3.189", "O 1.292 0.403 2.136", "O -0.476 -0.553 0.729", "Si 0.027 -2.210 -0.100", "F -1.096 -1.743 -1.299", "F -1.204 -2.955 0.762", "F 0.429 -3.608 -0.924", "F 1.118 -2.491 1.140", "F 1.220 -1.310 -0.939", "O -0.472 2.343 -0.622", "O 1.855 1.193 -0.320", "O -1.650 0.745 -2.131", "H 2.716 1.547 -0.594", "H 1.760 0.296 -0.721", "H -0.783 2.159 0.307", "H 0.489 2.028 -0.627", "H -2.614 0.856 -2.112", "H 1.647 0.784 1.272", "H -1.476 -0.172 -1.812", "H -1.004 1.677 -1.261"], "saddle 4": ["O -3.570 -0.100 -0.380", "S -2.173 -0.291 -0.705", "O -1.717 -1.675 -0.566", "O -2.111 0.043 -2.276", "O -1.262 0.665 -0.070", "Si 1.284 1.542 -1.432", "F 1.162 2.350 -0.016", "F 0.217 2.607 -2.125", "F 2.596 2.057 -2.227", "F 2.112 0.323 -0.592", "F 0.596 0.329 -2.330", "O 1.511 -0.709 1.769", "O 0.204 -2.737 1.044", "O -0.438 0.720 2.529", "H -1.169 0.126 -2.547", "H 0.770 -0.086 2.149", "H 1.014 -1.585 1.480", "H 1.817 -0.288 0.926", "H -0.861 0.791 1.640", "H -0.490 -2.363 0.446", "H 0.722 -3.348 0.496", "H -0.214 1.628 2.787"], "intermediate 4": ["O -2.407 -2.297 0.611", "S -1.177 -1.793 0.044", "O -1.187 -1.690 -1.414", "O 0.016 -2.478 0.553", "O -0.952 -0.304 0.578", "Si -1.734 1.163 0.365", "F -2.558 1.819 1.598", "F -3.103 0.482 -0.277", "F -1.547 2.111 -0.941", "F 1.420 0.766 2.348", "F 2.669 -0.122 -1.389", "O 0.633 -0.087 -2.627", "O -0.197 1.881 1.014", "O 2.174 -1.069 0.966", "H 0.239 0.801 -2.612", "H -0.037 -0.687 -2.207", "H 0.524 1.366 1.654", "H 1.762 -0.094 -1.929", "H -0.182 2.835 1.194", "H 1.866 -0.264 1.585", "H 2.416 -0.692 0.069", "H 1.361 -1.648 0.816"], "held point 2": ["O -2.405 -2.693 0.101", "S -1.192 -1.988 -0.227", "O -1.053 -1.655 -1.639", "O 0.010 -2.505 0.393", "O -1.352 -0.505 0.502", "Si -2.219 0.772 0.037", "F -2.440 1.722 1.275", "F -3.650 0.330 -0.480", "F -1.555 1.587 -1.140", "F 0.962 0.477 3.074", "F 2.182 0.848 -0.779", "O 0.984 -0.107 -2.615", "O 0.576 2.387 1.001", "O 2.016 -0.871 1.365", "H 0.562 0.589 -3.146", "H 0.247 -0.676 -2.285", "H 0.637 1.824 1.793", "H 1.646 0.443 -1.579", "H 1.118 1.919 0.340", "H 1.408 -0.112 2.367", "H 2.174 -0.273 0.602", "H 1.344 -1.511 1.038"]}, "run_times": ["search by a learned potential (OrbMol-v2) plus a model of solvation, 3 runs (12 to 22 atoms): 138 to 1,263 s each on 16 vCPUs (AMD EPYC).", "convergence of saddles, with the descents to their ends, by B3LYP-D4 in C-PCM water, in PySCF, 13 runs (22 atoms): 240 to 1,610 s each on 8 vCPUs (AMD EPYC, Intel Xeon).", "relaxation of the lowest candidates by B3LYP-D4 in C-PCM water, in PySCF, 10 runs (22 atoms): 46 to 640 s each on 8 vCPUs (AMD EPYC, Intel Xeon).", "vibrations by B3LYP-D4 in C-PCM water, in PySCF, 12 runs (22 atoms): 460 to 1,060 s each on 16 vCPUs (AMD EPYC, Intel Xeon).", "def2-TZVPD single points in PySCF, in four functionals in SMD water, and in ωB97M-V also in C-PCM and a vacuum, 17 runs (22 atoms): 377 to 759 s each on 8 vCPUs (AMD EPYC, Intel Xeon).", "search by a learned potential (OrbMol-v2) plus a model of solvation, 4 runs (2 to 10 atoms): 11 to 242 s each on 4 vCPUs (AMD EPYC, Intel Xeon).", "relaxation of the lowest candidates by B3LYP-D4 in C-PCM water, in PySCF, 8 runs (2 to 12 atoms): 12 to 310 s each on 4 vCPUs (AMD EPYC, Intel Xeon).", "vibrations by B3LYP-D4 in C-PCM water, in PySCF, 7 runs (2 to 12 atoms): 7 to 216 s each on 4 vCPUs (AMD EPYC, Intel Xeon).", "def2-TZVPD single points in PySCF, in four functionals in SMD water, and in ωB97M-V also in C-PCM and a vacuum, 6 runs (2 to 12 atoms): 11 to 178 s each on 4 vCPUs (AMD EPYC, Intel Xeon)."]}